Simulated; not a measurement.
{"formula": "RaCuTe2O7", "space_group": "Ama2", "property": "band gap", "method": {"name": "HSE06, without phonons or spin–orbit coupling, but for the values that name the coupling", "program": "dft", "known_error": "In our tests on nine magnetic oxides of copper, HSE06's gap was always wider than the measured one, by 1.4 eV on average."}, "notes": ["Whether the gap is direct is judged in the zone of the magnetic cell, which is twice as large as the crystal's primitive cell and folds its bands.", "Excitations within a partly filled d shell can absorb light far below this gap.", "That is with the moments along c, and is only an estimate, since a magnet's band edges may be other states in the two methods.", "The remaining notes are on the crystal's structure and ground state.", "Nearly all the compounds of Ra from which the hull is built are copies of like elements' compounds, so a missing competing phase is likelier than usual.", "r²SCAN can choose the wrong magnetic order, or give one to a crystal that really has none."], "values": {"band_gap_eV": 3.63, "gap_type": "indirect", "least_direct_gap_eV": 3.73, "band_gap_with_spin_orbit_eV": 3.62, "sizes_of_the_largest_moments_within_atomic_spheres_μB": {"Cu": 0.75}}, "structure": {"cell": {"a": 5.512, "b": 15.976, "c": 7.259}, "sites": [["Ra", "4b", 0.25, 0.21, 0], ["Cu", "4b", 0.25, 0.1275, 0.4905], ["Te", "4b", 0.25, 0.4245, 0.7414], ["Te", "4b", 0.25, 0.4305, 0.2443], ["O", "4a", 0, 0, 0.1349], ["O", "4b", 0.25, 0.3703, 0.4997], ["O", "4b", 0.25, 0.4817, 0.9741], ["O", "8c", 0.003, 0.3475, 0.8123], ["O", "8c", 0.0068, 0.1413, 0.6871]], "relaxed_in": "r²SCAN", "starting_structure": "a guess, made by putting other elements into another crystal's structure, with its cell estimated from like compounds, by learned potentials and a fit to DFT's volumes"}, "ground_state": {"method": "r²SCAN", "program": "dft", "energy_above_hull_meV_per_atom": 0, "band_gap_eV": 1.68, "band_gap_with_spin_orbit_eV": 1.67, "magnetic_order": "antiferromagnetic"}, "notes_on_the_results": {"notes": ["The gap with spin–orbit coupling is HSE06's, less the 0.01 eV that the coupling takes from the gap in r²SCAN on this structure."]}, "run_times": {"this_property": ["HSE06 single point with band energies (44 atoms, 12 k-points, bands at 1 k-point, spin-polarised): 2.0 min on 32 vCPUs (Intel Xeon)."]}}